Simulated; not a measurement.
{"formula": "Rb2UAs2S6", "space_group": "C2/m", "property": "refractive index and optical absorption", "method": {"name": "r²SCAN+rVV10 by independent particles, moved to HSE06's gap, without excitons, local fields, phonons or spin–orbit coupling", "program": "dft", "known_error": "In our tests on 54 crystals with direct gaps over 1.2 eV, it missed the refractive index measured below the gap by 3% on average, while Abbe numbers were about a quarter too high, and absorption near the edge was often only half the measured."}, "notes": ["The onsets share the error of HSE06's gap. In our three tests on gaps that end in an empty f level, HSE06 without spin–orbit coupling lay 0 to 1.1 eV above the measured optical gap.", "Coordinates of k are in the reciprocal axes of the conventional cell.", "The remaining notes are on the crystal's structure and ground state.", "With spin–orbit coupling a gap in r²SCAN+rVV10 is usually too narrow, so it needn't be nearer the real one than the gap without."], "caution": "Some of these results are doubtful; see the notes after them.", "structure": {"cell": {"a": 14.497, "b": 6.959, "c": 6.992, "beta": 113.45}, "sites": [["Rb", "4i", 0.2548, 0, 0.7769], ["U", "2a", 0, 0, 0], ["As", "4i", 0.4686, 0, 0.6413], ["S", "4i", 0.1687, 0, 0.2604], ["S", "8j", 0.0713, 0.262, 0.8175]], "relaxed_in": "r²SCAN+rVV10", "starting_structure": "a calculated one from the Alexandria database"}, "values": {"refractive_index_at_long_wavelengths": 2.39, "electronic_permittivity": 5.71, "refractive_index_at_589_nm": 3.07, "refractive_index_at_589_nm_by_polarisation": {"nearly perpendicular to the bc plane": 2.47, "at 3° from c": 3.31, "along b": 3.35}, "birefringence_at_long_wavelengths": 0.264, "birefringence_at_589_nm": 0.88, "abbe_number": null, "onset_of_direct_absorption_at_1_per_μm_eV": 2.06, "onset_above_band_gap_eV": 0.28, "onset_of_direct_absorption_at_10_per_μm_eV": 2.16, "direct_absorption_at_589_nm_per_μm": 3.6, "efficiency_of_an_ideal_solar_cell_0.5_μm_thick_by_direct_absorption_percent": 18.5}, "ground_state": {"method": "r²SCAN+rVV10", "program": "dft", "energy_above_hull_meV_per_atom": 94, "magnetic_order": "none"}, "notes_on_the_results": {"notes": ["Every transition is moved up by 1.01 eV, which makes the least direct gap 1.96 eV, as in HSE06. The band gap in HSE06 is 1.77 eV, and without phonons nothing is absorbed between the two.", "The transition across r²SCAN+rVV10's least direct gap, at the zone-boundary point k = (0.5, 0.5, 0), is forbidden or nearly so: its Kane energy 2|p|²/m is under 0.01 eV. The first transition at that point whose mean Kane energy is 1 eV or more lies 2.39 eV higher.", "Some polarisation reaches 1 per μm at 2.03 eV, and at 2.47 eV all of them do, a spread of 0.43 eV. The first polarisation lies along b and the last at 37° from a, 90° apart.", "Up to 9 eV, the mean ε₂, smoothed by 0.1 eV, has peaks of 2.3 at 2.2 eV, 3.9 at 3.4 eV, 5.1 at 4.5 eV and 8.4 at 5.8 eV.", "Light of 589 nm lies above the direct gap, so the index there is the real part of a complex one, which we haven't tested and which can change fast with the wavelength. The mean index rises by 0.0802 from 656 to 486 nm, for an Abbe number of 26.0, which doesn't count, since the crystal absorbs at or near those wavelengths.", "Sunlight (AM1.5G) offers 20.4 mA/cm² above the band gap of 1.77 eV, of which a film 500 nm thick on a mirror, with no reflection at its front, absorbs 13.7 by direct transitions. With only the radiative loss of a perfect absorber with that gap, a film's efficiency would be 18.5%. That is as uncertain as the absorption near the edge.", "The shift exceeds the gap that it corrects, so the strength of the absorption near the edge is uncertain. Local fields, which are strong in a molecule or a molecular ion, would lower the index most along its bonds, and can halve the birefringence. With an empty 5f shell, the real absorption can begin far under HSE06's gap. UO₃'s begins about 1 eV under it (Wei et al., Chem. Sci. 16, 6744, 2025), and uranyl salts absorb from 2.5 eV (Skrodzki et al., Sci. Rep. 8, 11629, 2018), though our HSE06 gives UO₂F₂ a gap of 5.0 eV. If p, d or f levels of uranium form a band edge, spin–orbit coupling mixes them, which can brighten a weak or forbidden transition, though not one that parity forbids, and can shrink the spread between polarisations. r²SCAN+rVV10 misplaces the f levels of uranium, so the transitions from or to them are unreliable.", "Spin–orbit coupling, which is left out, narrows the least direct gap by 0.24 eV, and may move the onsets by as much. The absorption at 589 nm could then be much stronger.", "The remaining notes are on the crystal's structure and ground state.", "At its size, the gap in r²SCAN+rVV10 is typically 20 to 40% too narrow, by our tests, and can be under half the real one."]}, "run_times": {"this_property": ["HSE06 single point with band energies (11 atoms, 48 k-points, bands at 3 k-points): 3.4 min on 16 vCPUs (Intel Xeon).", "r²SCAN+rVV10 single point with independent-particle optics (11 atoms, 120 k-points, 60-point k-mesh for the optics, 119 bands, k·p interpolation between the k-points): 30 s on 16 vCPUs (Intel Xeon).", "r²SCAN+rVV10 single point with independent-particle optics (11 atoms, 120 k-points, 1 k-point for the optics, 30 empty bands): 10 s on 16 vCPUs (AMD EPYC).", "Together these used 65 vCPU-minutes."]}}